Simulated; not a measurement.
{"material": "amorphous Sc₀.₉P₀.₁O₁.₆ on GaN", "family": "amorphous insulators on GaN and silicon carbide", "design": {"channel": "GaN", "host": "Sc", "guest": "P", "share": 0.1, "nitrogen": 0}, "what": "one periodic stack of amorphous Sc₀.₉P₀.₁O₁.₆ and GaN(0001), with two interfaces", "formula": "Ga120Sc38H18N120O76P4", "method": "Quenched from the melt with the learned potential PET-MAD, and partly relaxed in r²SCAN with the channel's inner planes held. The barriers use this stack's line-up, HSE06 edges for the channel, and dielectric-dependent PBE0 edges for the vibrating glass. The channel is two mirrored halves, whose backs are capped with hydrogen and face each other across a gap.", "check_against_measurements": {"summary": "Barriers for holes were compared with 18 photoemission values from three groups, mostly of simple oxides on GaN. A change of insulator within one group's values was 0.63 eV off, against 1.03 eV for predicting no change, but among the metal oxides alone it was hardly better than predicting no change. Barriers for electrons failed the same check (1.6 eV off, no better than no change), and oxynitrides, the interface's own dipole and the other properties are unchecked.", "properties": {"barrier for holes": {"bar": "missed, with an error in a change of 0.63 eV, where 0.5 was allowed and predicting no change gives 1.03", "least_change_taken_as_resolved": "0.65 eV"}}, "failed": {"barrier for electrons": "an error in a change of 1.63 eV, against a bar of 0.50 and 1.60 for predicting no change"}}, "known_limit": "Against 12 measured cases on GaN and SiC, ten of this method's conduction edges were within about 0.8 eV, as often high as low. MgO's was about 3 eV too low, and that of an oxide of Al and Ti 1.5 eV too high. So a change in the barrier for electrons between insulators was no better than predicting none.", "caveats": ["By our own rule, a cell is partly crystallised if its cations' strongest Bragg peak is over half a perfect crystal's. Glassy ones have 0.15 to 0.4 of it, and some lie between.", "The hybrid's gaps of these glasses can miss those of real films by about 2 eV either way. Silica's is 9.9 eV against a measured 8.9 (Afanas'ev and Stesmans, 2000), and MgO's barriers on GaN are 2.3 eV for holes and 0.1 for electrons, against a measured 1.2 and 2.8 (Supardan and colleagues, 2019)."], "quench_ps": 13.8, "partly_crystallised": false, "strongest_bragg_peak_of_the_cations": 0.29, "barriers_ev": {"electrons": 2.015, "holes": 1.187}, "r2scan_gap_at_one_k_point_ev": 2.347, "largest_force_left_ev_angstrom": 0.107, "structure_from_learned_potential": {"lattice_angstrom": [[9.567, 5.524, 0.0], [-9.567, 5.524, 0.0], [0.0, 0.0, 44.416]], "sites_fractional": [["Ga", 0.0039, 0.5043, 0.6325], ["Ga", 0.1686, 0.8334, 0.6317], ["Ga", 0.0011, 0.0031, 0.6311], ["Ga", 0.1697, 0.3371, 0.6317], ["Ga", 0.3365, 0.671, 0.6325], ["Ga", 0.3346, 0.1684, 0.6295], ["Ga", 0.5027, 0.5054, 0.6308], ["Ga", 0.6699, 0.8376, 0.6329], ["Ga", 0.5046, 0.0044, 0.6325], ["Ga", 0.6719, 0.3369, 0.6306], ["Ga", 0.835, 0.67, 0.6313], ["Ga", 0.8366, 0.17, 0.6329], ["N", 0.1698, 0.6685, 0.6175], ["N", 0.3365, 0.001, 0.6173], ["N", 0.1679, 0.17, 0.6168], ["N", 0.336, 0.5046, 0.6172], ["N", 0.5031, 0.8364, 0.6179], ["N", 0.5034, 0.3373, 0.6174], ["N", 0.6687, 0.6716, 0.6172], ["N", 0.8346, 0.0033, 0.6177], ["N", 0.6708, 0.1698, 0.6173], ["N", 0.8375, 0.5037, 0.6171], ["N", 0.0025, 0.8362, 0.6173], ["N", 0.0014, 0.3363, 0.6178], ["Ga", 0.1671, 0.6666, 0.5734], ["Ga", 0.334, 0.9995, 0.5733], ["Ga", 0.1665, 0.1673, 0.573], ["Ga", 0.3335, 0.5008, 0.5733], ["Ga", 0.5005, 0.8336, 0.5738], ["Ga", 0.5007, 0.3342, 0.5731], ["Ga", 0.667, 0.6677, 0.5733], ["Ga", 0.8331, 0.0004, 0.5735], ["Ga", 0.6674, 0.1667, 0.5734], ["Ga", 0.8343, 0.5006, 0.5732], ["Ga", 0.0004, 0.8336, 0.5733], ["Ga", 0.9998, 0.3336, 0.5737], ["N", 0.0, 0.5, 0.5588], ["N", 0.1667, 0.8333, 0.5588], ["N", 0.0, 0.0, 0.5588], ["N", 0.1667, 0.3333, 0.5588], ["N", 0.3333, 0.6667, 0.5588], ["N", 0.3333, 0.1667, 0.5588], ["N", 0.5, 0.5, 0.5588], ["N", 0.6667, 0.8333, 0.5588], ["N", 0.5, 0.0, 0.5588], ["N", 0.6667, 0.3333, 0.5588], ["N", 0.8333, 0.6667, 0.5588], ["N", 0.8333, 0.1667, 0.5588], ["Ga", 0.0, 0.5, 0.5147], ["Ga", 0.1667, 0.8333, 0.5147], ["Ga", 0.0, 0.0, 0.5147], ["Ga", 0.1667, 0.3333, 0.5147], ["Ga", 0.3333, 0.6667, 0.5147], ["Ga", 0.3333, 0.1667, 0.5147], ["Ga", 0.5, 0.5, 0.5147], ["Ga", 0.6667, 0.8333, 0.5147], ["Ga", 0.5, 0.0, 0.5147], ["Ga", 0.6667, 0.3333, 0.5147], ["Ga", 0.8333, 0.6667, 0.5147], ["Ga", 0.8333, 0.1667, 0.5147], ["N", 0.1667, 0.6667, 0.5003], ["N", 0.3333, 1.0, 0.5003], ["N", 0.1667, 0.1667, 0.5003], ["N", 0.3333, 0.5, 0.5003], ["N", 0.5, 0.8333, 0.5003], ["N", 0.5, 0.3333, 0.5003], ["N", 0.6667, 0.6667, 0.5003], ["N", 0.8333, 1.0, 0.5003], ["N", 0.6667, 0.1667, 0.5003], ["N", 0.8333, 0.5, 0.5003], ["N", 0.0, 0.8333, 0.5003], ["N", 1.0, 0.3333, 0.5003], ["Ga", 0.1667, 0.6667, 0.4563], ["Ga", 0.3333, 1.0, 0.4563], ["Ga", 0.1667, 0.1667, 0.4563], ["Ga", 0.3333, 0.5, 0.4563], ["Ga", 0.5, 0.8333, 0.4563], ["Ga", 0.5, 0.3333, 0.4563], ["Ga", 0.6667, 0.6667, 0.4563], ["Ga", 0.8333, 1.0, 0.4563], ["Ga", 0.6667, 0.1667, 0.4563], ["Ga", 0.8333, 0.5, 0.4563], ["Ga", 0.0, 0.8333, 0.4563], ["Ga", 1.0, 0.3333, 0.4563], ["N", 0.0, 0.5, 0.4419], ["N", 0.1667, 0.8333, 0.4419], ["N", 0.0, 0.0, 0.4419], ["N", 0.1667, 0.3333, 0.4419], ["N", 0.3333, 0.6667, 0.4419], ["N", 0.3333, 0.1667, 0.4419], ["N", 0.5, 0.5, 0.4419], ["N", 0.6667, 0.8333, 0.4419], ["N", 0.5, 0.0, 0.4419], ["N", 0.6667, 0.3333, 0.4419], ["N", 0.8333, 0.6667, 0.4419], ["N", 0.8333, 0.1667, 0.4419], ["Ga", 0.0, 0.5, 0.3978], ["Ga", 0.1667, 0.8333, 0.3978], ["Ga", 0.0, 0.0, 0.3978], ["Ga", 0.1667, 0.3333, 0.3978], ["Ga", 0.3333, 0.6667, 0.3978], ["Ga", 0.3333, 0.1667, 0.3978], ["Ga", 0.5, 0.5, 0.3978], ["Ga", 0.6667, 0.8333, 0.3978], ["Ga", 0.5, 0.0, 0.3978], ["Ga", 0.6667, 0.3333, 0.3978], ["Ga", 0.8333, 0.6667, 0.3978], ["Ga", 0.8333, 0.1667, 0.3978], ["N", 0.1667, 0.6667, 0.3834], ["N", 0.3333, 1.0, 0.3834], ["N", 0.1667, 0.1667, 0.3834], ["N", 0.3333, 0.5, 0.3834], ["N", 0.5, 0.8333, 0.3834], ["N", 0.5, 0.3333, 0.3834], ["N", 0.6667, 0.6667, 0.3834], ["N", 0.8333, 1.0, 0.3834], ["N", 0.6667, 0.1667, 0.3834], ["N", 0.8333, 0.5, 0.3834], ["N", 0.0, 0.8333, 0.3834], ["N", 1.0, 0.3333, 0.3834], ["H", 0.3333, 1.0, 0.3604], ["H", 0.1667, 0.1667, 0.3604], ["H", 0.3333, 0.5, 0.3604], ["H", 0.5, 0.8333, 0.3604], ["H", 0.6667, 0.6667, 0.3604], ["H", 0.6667, 0.1667, 0.3604], ["H", 0.8333, 0.5, 0.3604], ["H", 0.0, 0.8333, 0.3604], ["H", 1.0, 0.3333, 0.3604], ["Ga", 0.9987, 0.4917, 0.9985], ["Ga", 0.1696, 0.8318, 0.9988], ["Ga", 0.9956, 0.9914, 0.0061], ["Ga", 0.1636, 0.3235, 0.0025], ["Ga", 0.3299, 0.662, 0.9994], ["Ga", 0.3314, 0.164, 0.0048], ["Ga", 0.5005, 0.4992, 0.0007], ["Ga", 0.6674, 0.8325, 0.9989], ["Ga", 0.5021, 0.0008, 0.9985], ["Ga", 0.6671, 0.334, 0.9973], ["Ga", 0.8378, 0.6615, 0.9984], ["Ga", 0.8304, 0.1638, 0.9998], ["N", 0.1634, 0.662, 0.0133], ["N", 0.3346, 0.9974, 0.0146], ["N", 0.1644, 0.1616, 0.0173], ["N", 0.3293, 0.494, 0.0142], ["N", 0.4983, 0.8311, 0.0136], ["N", 0.5001, 0.3317, 0.0143], ["N", 0.6715, 0.6667, 0.0134], ["N", 0.8302, 0.9973, 0.0151], ["N", 0.6658, 0.1681, 0.0139], ["N", 0.834, 0.495, 0.014], ["N", 0.0017, 0.8262, 0.0154], ["N", 0.9999, 0.3274, 0.0146], ["Ga", 0.1658, 0.6657, 0.0577], ["Ga", 0.3336, 0.9984, 0.0586], ["Ga", 0.1667, 0.1668, 0.0605], ["Ga", 0.3331, 0.4998, 0.0585], ["Ga", 0.4999, 0.8334, 0.0578], ["Ga", 0.5017, 0.334, 0.0586], ["Ga", 0.6685, 0.6676, 0.0578], ["Ga", 0.8316, 0.9998, 0.059], ["Ga", 0.6663, 0.1675, 0.0578], ["Ga", 0.8334, 0.4991, 0.0577], ["Ga", 0.0002, 0.8305, 0.059], ["Ga", 0.9995, 0.3329, 0.0585], ["N", 0.0, 0.5, 0.0729], ["N", 0.1667, 0.8333, 0.0729], ["N", 0.0, 0.0, 0.0729], ["N", 0.1667, 0.3333, 0.0729], ["N", 0.3333, 0.6667, 0.0729], ["N", 0.3333, 0.1667, 0.0729], ["N", 0.5, 0.5, 0.0729], ["N", 0.6667, 0.8333, 0.0729], ["N", 0.5, 0.0, 0.0729], ["N", 0.6667, 0.3333, 0.0729], ["N", 0.8333, 0.6667, 0.0729], ["N", 0.8333, 0.1667, 0.0729], ["Ga", 0.0, 0.5, 0.1169], ["Ga", 0.1667, 0.8333, 0.1169], ["Ga", 0.0, 0.0, 0.1169], ["Ga", 0.1667, 0.3333, 0.1169], ["Ga", 0.3333, 0.6667, 0.1169], ["Ga", 0.3333, 0.1667, 0.1169], ["Ga", 0.5, 0.5, 0.1169], ["Ga", 0.6667, 0.8333, 0.1169], ["Ga", 0.5, 0.0, 0.1169], ["Ga", 0.6667, 0.3333, 0.1169], ["Ga", 0.8333, 0.6667, 0.1169], ["Ga", 0.8333, 0.1667, 0.1169], ["N", 0.1667, 0.6667, 0.1314], ["N", 0.3333, 1.0, 0.1314], ["N", 0.1667, 0.1667, 0.1314], ["N", 0.3333, 0.5, 0.1314], ["N", 0.5, 0.8333, 0.1314], ["N", 0.5, 0.3333, 0.1314], ["N", 0.6667, 0.6667, 0.1314], ["N", 0.8333, 1.0, 0.1314], ["N", 0.6667, 0.1667, 0.1314], ["N", 0.8333, 0.5, 0.1314], ["N", 0.0, 0.8333, 0.1314], ["N", 1.0, 0.3333, 0.1314], ["Ga", 0.1667, 0.6667, 0.1754], ["Ga", 0.3333, 1.0, 0.1754], ["Ga", 0.1667, 0.1667, 0.1754], ["Ga", 0.3333, 0.5, 0.1754], ["Ga", 0.5, 0.8333, 0.1754], ["Ga", 0.5, 0.3333, 0.1754], ["Ga", 0.6667, 0.6667, 0.1754], ["Ga", 0.8333, 1.0, 0.1754], ["Ga", 0.6667, 0.1667, 0.1754], ["Ga", 0.8333, 0.5, 0.1754], ["Ga", 0.0, 0.8333, 0.1754], ["Ga", 1.0, 0.3333, 0.1754], ["N", 0.0, 0.5, 0.1898], ["N", 0.1667, 0.8333, 0.1898], ["N", 0.0, 0.0, 0.1898], ["N", 0.1667, 0.3333, 0.1898], ["N", 0.3333, 0.6667, 0.1898], ["N", 0.3333, 0.1667, 0.1898], ["N", 0.5, 0.5, 0.1898], ["N", 0.6667, 0.8333, 0.1898], ["N", 0.5, 0.0, 0.1898], ["N", 0.6667, 0.3333, 0.1898], ["N", 0.8333, 0.6667, 0.1898], ["N", 0.8333, 0.1667, 0.1898], ["Ga", 0.0, 0.5, 0.2339], ["Ga", 0.1667, 0.8333, 0.2339], ["Ga", 0.0, 0.0, 0.2339], ["Ga", 0.1667, 0.3333, 0.2339], ["Ga", 0.3333, 0.6667, 0.2339], ["Ga", 0.3333, 0.1667, 0.2339], ["Ga", 0.5, 0.5, 0.2339], ["Ga", 0.6667, 0.8333, 0.2339], ["Ga", 0.5, 0.0, 0.2339], ["Ga", 0.6667, 0.3333, 0.2339], ["Ga", 0.8333, 0.6667, 0.2339], ["Ga", 0.8333, 0.1667, 0.2339], ["N", 0.1667, 0.6667, 0.2483], ["N", 0.3333, 1.0, 0.2483], ["N", 0.1667, 0.1667, 0.2483], ["N", 0.3333, 0.5, 0.2483], ["N", 0.5, 0.8333, 0.2483], ["N", 0.5, 0.3333, 0.2483], ["N", 0.6667, 0.6667, 0.2483], ["N", 0.8333, 1.0, 0.2483], ["N", 0.6667, 0.1667, 0.2483], ["N", 0.8333, 0.5, 0.2483], ["N", 0.0, 0.8333, 0.2483], ["N", 1.0, 0.3333, 0.2483], ["H", 0.3333, 1.0, 0.2713], ["H", 0.1667, 0.1667, 0.2713], ["H", 0.3333, 0.5, 0.2713], ["H", 0.5, 0.8333, 0.2713], ["H", 0.6667, 0.6667, 0.2713], ["H", 0.6667, 0.1667, 0.2713], ["H", 0.8333, 0.5, 0.2713], ["H", 0.0, 0.8333, 0.2713], ["H", 1.0, 0.3333, 0.2713], ["O", 0.8472, 0.1757, 0.6754], ["Sc", 0.1838, 0.254, 0.7546], ["O", 0.5338, 0.5146, 0.7799], ["O", 0.3447, 0.6833, 0.6749], ["O", 0.8059, 0.6263, 0.8397], ["O", 0.7368, 0.2802, 0.8436], ["O", 0.4418, 0.1982, 0.7807], ["Sc", 0.3701, 0.0504, 0.9329], ["O", 0.2427, 0.4416, 0.7818], ["Sc", 0.0175, 0.347, 0.6994], ["O", 0.8423, 0.8345, 0.7237], ["O", 0.8815, 0.6613, 0.958], ["Sc", 0.6671, 0.0069, 0.9312], ["O", 0.0565, 0.698, 0.842], ["O", 0.5118, 0.0271, 0.957], ["O", 0.8445, 0.3512, 0.7223], ["O", 0.8623, 0.0956, 0.905], ["Sc", 0.499, 0.6764, 0.9369], ["O", 0.1685, 0.9936, 0.7353], ["Sc", 0.6199, 0.203, 0.8054], ["Sc", 0.7059, 0.6501, 0.8801], ["O", 0.8192, 0.0396, 0.839], ["O", 0.5179, 0.1979, 0.7238], ["P", 0.1413, 0.1162, 0.9493], ["O", 0.0358, 0.3293, 0.8549], ["Sc", 0.7195, 0.0097, 0.7687], ["Sc", 0.8585, 0.4866, 0.931], ["O", 0.1761, 0.3616, 0.6726], ["Sc", 0.6539, 0.8324, 0.8331], ["O", 0.4657, 0.8025, 0.8446], ["O", 0.3492, 0.8538, 0.7245], ["Sc", 0.6196, 0.4925, 0.8168], ["O", 0.1337, 0.0611, 0.9177], ["O", 0.659, 0.8418, 0.9574], ["O", 0.5346, 0.0136, 0.6735], ["O", 0.1779, 0.5126, 0.7208], ["O", 0.3318, 0.1664, 0.6714], ["O", 0.9967, 0.6697, 0.7275], ["O", 0.0185, 0.1911, 0.7267], ["O", 0.6982, 0.4642, 0.8977], ["Sc", 0.8232, 0.1937, 0.8675], ["Sc", 0.3344, 0.5069, 0.6983], ["Sc", 0.506, 0.8508, 0.7001], ["O", 0.9879, 0.4488, 0.9579], ["O", 0.711, 0.8321, 0.8757], ["O", 0.8189, 0.1539, 0.9589], ["Sc", 0.3177, 0.1175, 0.815], ["O", 0.143, 0.3117, 0.9028], ["P", 0.9546, 0.7357, 0.8275], ["O", 0.297, 0.908, 0.9011], ["O", 0.4949, 0.5099, 0.96], ["O", 0.0928, 0.1386, 0.8594], ["O", 0.5674, 0.6176, 0.8407], ["O", 0.6788, 0.8418, 0.6753], ["Sc", 0.1759, 0.6909, 0.7047], ["Sc", 0.6811, 0.6785, 0.6998], ["O", 0.1748, 0.1597, 0.7944], ["O", 0.3038, 0.6835, 0.7818], ["Sc", 0.4563, 0.9306, 0.8762], ["Sc", 0.4619, 0.6383, 0.7674], ["O", 0.0065, 0.5152, 0.6747], ["Sc", 0.3909, 0.5909, 0.8639], ["O", 0.0215, 0.9838, 0.9646], ["Sc", 0.8456, 0.5219, 0.6985], ["O", 0.5139, 0.5663, 0.9015], ["O", 0.9075, 0.3727, 0.8995], ["O", 0.5083, 0.3065, 0.8359], ["O", 0.9482, 0.7315, 0.793], ["P", 0.1972, 0.5404, 0.7965], ["O", 0.0075, 0.0091, 0.6729], ["Sc", 0.0615, 0.5422, 0.8705], ["O", 0.4842, 0.8256, 0.912], ["Sc", 0.1692, 0.001, 0.6906], ["O", 0.9795, 0.8832, 0.8374], ["O", 0.5917, 0.8137, 0.7885], ["O", 0.6689, 0.3705, 0.9565], ["Sc", 0.9137, 0.9686, 0.8821], ["O", 0.5045, 0.6742, 0.7234], ["O", 0.3602, 0.3502, 0.7283], ["Sc", 0.5905, 0.2688, 0.8733], ["O", 0.6714, 0.3342, 0.6729], ["O", 0.2903, 0.3836, 0.8562], ["O", 0.1249, 0.243, 0.9588], ["O", 0.2007, 0.8535, 0.957], ["O", 0.0478, 0.4985, 0.789], ["Sc", 0.8702, 0.3966, 0.7667], ["O", 0.4466, 0.0414, 0.8379], ["Sc", 0.0216, 0.8088, 0.9309], ["Sc", 0.9832, 0.8252, 0.7507], ["O", 0.7069, 0.4044, 0.7847], ["O", 0.5294, 0.0134, 0.7793], ["O", 0.6237, 0.1043, 0.892], ["O", 0.4492, 0.223, 0.9078], ["O", 0.2901, 0.1538, 0.9619], ["Sc", 0.3911, 0.8717, 0.8069], ["O", 0.2618, 0.9357, 0.7917], ["O", 0.8152, 0.6537, 0.6723], ["O", 0.0415, 0.6506, 0.9109], ["O", 0.6639, 0.4965, 0.7199], ["O", 0.3242, 0.651, 0.958], ["Sc", 0.4936, 0.3265, 0.692], ["O", 0.1685, 0.835, 0.6734], ["O", 0.8823, 0.9796, 0.7783], ["O", 0.7908, 0.2095, 0.783], ["O", 0.2425, 0.6069, 0.8892], ["O", 0.4989, 0.504, 0.6732], ["O", 0.2217, 0.5637, 0.8305], ["P", 0.144, 0.2924, 0.8689], ["Sc", 0.2511, 0.7272, 0.925], ["Sc", 0.5395, 0.4069, 0.9283], ["O", 0.6868, 0.0113, 0.7237], ["Sc", 0.6729, 0.1755, 0.7001], ["O", 0.8916, 0.7931, 0.8997], ["Sc", 0.5446, 0.3712, 0.7544], ["Sc", 0.9867, 0.0554, 0.8142], ["Sc", 0.9791, 0.2849, 0.9309], ["Sc", 0.37, 0.019, 0.7515], ["Sc", 0.865, 0.0131, 0.7021]]}, "structure_after_r2scan": {"lattice_angstrom": [[9.567, 5.524, 0.0], [-9.567, 5.524, 0.0], [0.0, 0.0, 44.416]], "sites_fractional": [["Ga", 0.0023, 0.5045, 0.6325], ["Ga", 0.1677, 0.8333, 0.6314], ["Ga", 0.0002, 0.0027, 0.6307], ["Ga", 0.1685, 0.3375, 0.6318], ["Ga", 0.3353, 0.6709, 0.6327], ["Ga", 0.3331, 0.1676, 0.6295], ["Ga", 0.501, 0.505, 0.631], ["Ga", 0.668, 0.8372, 0.6326], ["Ga", 0.5038, 0.0043, 0.6324], ["Ga", 0.6705, 0.3366, 0.6309], ["Ga", 0.8334, 0.6695, 0.6312], ["Ga", 0.8353, 0.1704, 0.6326], ["N", 0.1689, 0.6682, 0.6175], ["N", 0.3357, 0.001, 0.6172], ["N", 0.1671, 0.1705, 0.6168], ["N", 0.3349, 0.5048, 0.6172], ["N", 0.5017, 0.8363, 0.6178], ["N", 0.502, 0.337, 0.6174], ["N", 0.6671, 0.6711, 0.6171], ["N", 0.8336, 0.0034, 0.6176], ["N", 0.6698, 0.17, 0.6172], ["N", 0.8361, 0.5034, 0.6171], ["N", 0.0014, 0.8357, 0.6171], ["N", 0.0006, 0.3369, 0.6177], ["Ga", 0.1671, 0.6666, 0.5735], ["Ga", 0.334, 0.9996, 0.5733], ["Ga", 0.1664, 0.1675, 0.573], ["Ga", 0.3334, 0.5009, 0.5735], ["Ga", 0.5002, 0.8335, 0.5738], ["Ga", 0.5007, 0.3342, 0.5732], ["Ga", 0.6668, 0.6676, 0.5733], ["Ga", 0.8329, 0.0004, 0.5736], ["Ga", 0.6672, 0.1668, 0.5734], ["Ga", 0.8341, 0.5005, 0.5734], ["Ga", 0.0002, 0.8335, 0.5733], ["Ga", 0.9998, 0.3338, 0.5738], ["N", 0.0, 0.5, 0.5588], ["N", 0.1667, 0.8333, 0.5588], ["N", 0.0, 0.0, 0.5588], ["N", 0.1667, 0.3333, 0.5588], ["N", 0.3333, 0.6667, 0.5588], ["N", 0.3333, 0.1667, 0.5588], ["N", 0.5, 0.5, 0.5588], ["N", 0.6667, 0.8333, 0.5588], ["N", 0.5, 0.0, 0.5588], ["N", 0.6667, 0.3333, 0.5588], ["N", 0.8333, 0.6667, 0.5588], ["N", 0.8333, 0.1667, 0.5588], ["Ga", 0.0, 0.5, 0.5147], ["Ga", 0.1667, 0.8333, 0.5147], ["Ga", 0.0, 0.0, 0.5147], ["Ga", 0.1667, 0.3333, 0.5147], ["Ga", 0.3333, 0.6667, 0.5147], ["Ga", 0.3333, 0.1667, 0.5147], ["Ga", 0.5, 0.5, 0.5147], ["Ga", 0.6667, 0.8333, 0.5147], ["Ga", 0.5, 0.0, 0.5147], ["Ga", 0.6667, 0.3333, 0.5147], ["Ga", 0.8333, 0.6667, 0.5147], ["Ga", 0.8333, 0.1667, 0.5147], ["N", 0.1667, 0.6667, 0.5003], ["N", 0.3333, 1.0, 0.5003], ["N", 0.1667, 0.1667, 0.5003], ["N", 0.3333, 0.5, 0.5003], ["N", 0.5, 0.8333, 0.5003], ["N", 0.5, 0.3333, 0.5003], ["N", 0.6667, 0.6667, 0.5003], ["N", 0.8333, 1.0, 0.5003], ["N", 0.6667, 0.1667, 0.5003], ["N", 0.8333, 0.5, 0.5003], ["N", 0.0, 0.8333, 0.5003], ["N", 1.0, 0.3333, 0.5003], ["Ga", 0.1667, 0.6667, 0.4563], ["Ga", 0.3333, 1.0, 0.4563], ["Ga", 0.1667, 0.1667, 0.4563], ["Ga", 0.3333, 0.5, 0.4563], ["Ga", 0.5, 0.8333, 0.4563], ["Ga", 0.5, 0.3333, 0.4563], ["Ga", 0.6667, 0.6667, 0.4563], ["Ga", 0.8333, 1.0, 0.4563], ["Ga", 0.6667, 0.1667, 0.4563], ["Ga", 0.8333, 0.5, 0.4563], ["Ga", 0.0, 0.8333, 0.4563], ["Ga", 1.0, 0.3333, 0.4563], ["N", 0.0, 0.5, 0.4419], ["N", 0.1667, 0.8333, 0.4419], ["N", 0.0, 0.0, 0.4419], ["N", 0.1667, 0.3333, 0.4419], ["N", 0.3333, 0.6667, 0.4419], ["N", 0.3333, 0.1667, 0.4419], ["N", 0.5, 0.5, 0.4419], ["N", 0.6667, 0.8333, 0.4419], ["N", 0.5, 0.0, 0.4419], ["N", 0.6667, 0.3333, 0.4419], ["N", 0.8333, 0.6667, 0.4419], ["N", 0.8333, 0.1667, 0.4419], ["Ga", 0.0, 0.5, 0.3978], ["Ga", 0.1667, 0.8333, 0.3978], ["Ga", 0.0, 0.0, 0.3978], ["Ga", 0.1667, 0.3333, 0.3978], ["Ga", 0.3333, 0.6667, 0.3978], ["Ga", 0.3333, 0.1667, 0.3978], ["Ga", 0.5, 0.5, 0.3978], ["Ga", 0.6667, 0.8333, 0.3978], ["Ga", 0.5, 0.0, 0.3978], ["Ga", 0.6667, 0.3333, 0.3978], ["Ga", 0.8333, 0.6667, 0.3978], ["Ga", 0.8333, 0.1667, 0.3978], ["N", 0.1667, 0.6667, 0.3834], ["N", 0.3333, 1.0, 0.3834], ["N", 0.1667, 0.1667, 0.3834], ["N", 0.3333, 0.5, 0.3834], ["N", 0.5, 0.8333, 0.3834], ["N", 0.5, 0.3333, 0.3834], ["N", 0.6667, 0.6667, 0.3834], ["N", 0.8333, 1.0, 0.3834], ["N", 0.6667, 0.1667, 0.3834], ["N", 0.8333, 0.5, 0.3834], ["N", 0.0, 0.8333, 0.3834], ["N", 1.0, 0.3333, 0.3834], ["H", 0.3333, 1.0, 0.3604], ["H", 0.1667, 0.1667, 0.3604], ["H", 0.3333, 0.5, 0.3604], ["H", 0.5, 0.8333, 0.3604], ["H", 0.6667, 0.6667, 0.3604], ["H", 0.6667, 0.1667, 0.3604], ["H", 0.8333, 0.5, 0.3604], ["H", 0.0, 0.8333, 0.3604], ["H", 1.0, 0.3333, 0.3604], ["Ga", 0.9973, 0.492, 0.9981], ["Ga", 0.1689, 0.8323, 0.9988], ["Ga", 0.9946, 0.9917, 0.0059], ["Ga", 0.1627, 0.3244, 0.0021], ["Ga", 0.329, 0.6626, 0.9993], ["Ga", 0.3303, 0.1646, 0.0045], ["Ga", 0.4996, 0.4997, 0.0003], ["Ga", 0.6663, 0.8328, 0.9987], ["Ga", 0.5019, 0.0013, 0.9984], ["Ga", 0.6662, 0.3347, 0.9969], ["Ga", 0.8368, 0.6615, 0.9984], ["Ga", 0.8295, 0.1642, 0.9994], ["N", 0.1624, 0.6623, 0.0132], ["N", 0.3343, 0.9985, 0.0144], ["N", 0.1634, 0.1622, 0.0171], ["N", 0.3287, 0.4947, 0.0141], ["N", 0.4977, 0.8315, 0.0135], ["N", 0.4991, 0.3321, 0.0141], ["N", 0.6706, 0.667, 0.0133], ["N", 0.8296, 0.9977, 0.0149], ["N", 0.6654, 0.1688, 0.0137], ["N", 0.8332, 0.4951, 0.0139], ["N", 0.001, 0.8268, 0.0153], ["N", 0.999, 0.3278, 0.0143], ["Ga", 0.1656, 0.6657, 0.0576], ["Ga", 0.3338, 0.9986, 0.0585], ["Ga", 0.1666, 0.167, 0.0603], ["Ga", 0.3329, 0.4998, 0.0583], ["Ga", 0.4998, 0.8335, 0.0576], ["Ga", 0.5017, 0.3342, 0.0583], ["Ga", 0.6684, 0.6676, 0.0576], ["Ga", 0.8313, 0.9998, 0.0588], ["Ga", 0.6662, 0.1676, 0.0576], ["Ga", 0.8333, 0.4991, 0.0576], ["Ga", 0.0001, 0.8305, 0.0588], ["Ga", 0.9994, 0.3329, 0.0583], ["N", 0.0, 0.5, 0.0729], ["N", 0.1667, 0.8333, 0.0729], ["N", 0.0, 0.0, 0.0729], ["N", 0.1667, 0.3333, 0.0729], ["N", 0.3333, 0.6667, 0.0729], ["N", 0.3333, 0.1667, 0.0729], ["N", 0.5, 0.5, 0.0729], ["N", 0.6667, 0.8333, 0.0729], ["N", 0.5, 0.0, 0.0729], ["N", 0.6667, 0.3333, 0.0729], ["N", 0.8333, 0.6667, 0.0729], ["N", 0.8333, 0.1667, 0.0729], ["Ga", 0.0, 0.5, 0.1169], ["Ga", 0.1667, 0.8333, 0.1169], ["Ga", 0.0, 0.0, 0.1169], ["Ga", 0.1667, 0.3333, 0.1169], ["Ga", 0.3333, 0.6667, 0.1169], ["Ga", 0.3333, 0.1667, 0.1169], ["Ga", 0.5, 0.5, 0.1169], ["Ga", 0.6667, 0.8333, 0.1169], ["Ga", 0.5, 0.0, 0.1169], ["Ga", 0.6667, 0.3333, 0.1169], ["Ga", 0.8333, 0.6667, 0.1169], ["Ga", 0.8333, 0.1667, 0.1169], ["N", 0.1667, 0.6667, 0.1314], ["N", 0.3333, 1.0, 0.1314], ["N", 0.1667, 0.1667, 0.1314], ["N", 0.3333, 0.5, 0.1314], ["N", 0.5, 0.8333, 0.1314], ["N", 0.5, 0.3333, 0.1314], ["N", 0.6667, 0.6667, 0.1314], ["N", 0.8333, 1.0, 0.1314], ["N", 0.6667, 0.1667, 0.1314], ["N", 0.8333, 0.5, 0.1314], ["N", 0.0, 0.8333, 0.1314], ["N", 1.0, 0.3333, 0.1314], ["Ga", 0.1667, 0.6667, 0.1754], ["Ga", 0.3333, 1.0, 0.1754], ["Ga", 0.1667, 0.1667, 0.1754], ["Ga", 0.3333, 0.5, 0.1754], ["Ga", 0.5, 0.8333, 0.1754], ["Ga", 0.5, 0.3333, 0.1754], ["Ga", 0.6667, 0.6667, 0.1754], ["Ga", 0.8333, 1.0, 0.1754], ["Ga", 0.6667, 0.1667, 0.1754], ["Ga", 0.8333, 0.5, 0.1754], ["Ga", 0.0, 0.8333, 0.1754], ["Ga", 1.0, 0.3333, 0.1754], ["N", 0.0, 0.5, 0.1898], ["N", 0.1667, 0.8333, 0.1898], ["N", 0.0, 0.0, 0.1898], ["N", 0.1667, 0.3333, 0.1898], ["N", 0.3333, 0.6667, 0.1898], ["N", 0.3333, 0.1667, 0.1898], ["N", 0.5, 0.5, 0.1898], ["N", 0.6667, 0.8333, 0.1898], ["N", 0.5, 0.0, 0.1898], ["N", 0.6667, 0.3333, 0.1898], ["N", 0.8333, 0.6667, 0.1898], ["N", 0.8333, 0.1667, 0.1898], ["Ga", 0.0, 0.5, 0.2339], ["Ga", 0.1667, 0.8333, 0.2339], ["Ga", 0.0, 0.0, 0.2339], ["Ga", 0.1667, 0.3333, 0.2339], ["Ga", 0.3333, 0.6667, 0.2339], ["Ga", 0.3333, 0.1667, 0.2339], ["Ga", 0.5, 0.5, 0.2339], ["Ga", 0.6667, 0.8333, 0.2339], ["Ga", 0.5, 0.0, 0.2339], ["Ga", 0.6667, 0.3333, 0.2339], ["Ga", 0.8333, 0.6667, 0.2339], ["Ga", 0.8333, 0.1667, 0.2339], ["N", 0.1667, 0.6667, 0.2483], ["N", 0.3333, 1.0, 0.2483], ["N", 0.1667, 0.1667, 0.2483], ["N", 0.3333, 0.5, 0.2483], ["N", 0.5, 0.8333, 0.2483], ["N", 0.5, 0.3333, 0.2483], ["N", 0.6667, 0.6667, 0.2483], ["N", 0.8333, 1.0, 0.2483], ["N", 0.6667, 0.1667, 0.2483], ["N", 0.8333, 0.5, 0.2483], ["N", 0.0, 0.8333, 0.2483], ["N", 1.0, 0.3333, 0.2483], ["H", 0.3333, 1.0, 0.2713], ["H", 0.1667, 0.1667, 0.2713], ["H", 0.3333, 0.5, 0.2713], ["H", 0.5, 0.8333, 0.2713], ["H", 0.6667, 0.6667, 0.2713], ["H", 0.6667, 0.1667, 0.2713], ["H", 0.8333, 0.5, 0.2713], ["H", 0.0, 0.8333, 0.2713], ["H", 1.0, 0.3333, 0.2713], ["O", 0.8442, 0.1766, 0.6749], ["Sc", 0.1726, 0.2073, 0.7503], ["O", 0.5435, 0.5226, 0.7788], ["O", 0.3428, 0.6838, 0.6749], ["O", 0.8069, 0.6288, 0.8401], ["O", 0.7323, 0.2791, 0.8432], ["O", 0.4433, 0.2014, 0.7804], ["Sc", 0.3692, 0.0521, 0.9333], ["O", 0.2652, 0.462, 0.7838], ["Sc", 0.0146, 0.3482, 0.6995], ["O", 0.8356, 0.8356, 0.7226], ["O", 0.8777, 0.6612, 0.9579], ["Sc", 0.6665, 0.0075, 0.9308], ["O", 0.059, 0.7067, 0.8411], ["O", 0.5101, 0.0265, 0.957], ["O", 0.8432, 0.3541, 0.7225], ["O", 0.8608, 0.0974, 0.9043], ["Sc", 0.4963, 0.6773, 0.9367], ["O", 0.1635, 0.0172, 0.7361], ["Sc", 0.6189, 0.2027, 0.8049], ["Sc", 0.7043, 0.6535, 0.8798], ["O", 0.8134, 0.0446, 0.8354], ["O", 0.5162, 0.1969, 0.7238], ["P", 0.1385, 0.1174, 0.9491], ["O", 0.0332, 0.3335, 0.8541], ["Sc", 0.7224, 0.0082, 0.7684], ["Sc", 0.8545, 0.4864, 0.9305], ["O", 0.1734, 0.3633, 0.6725], ["Sc", 0.6513, 0.8363, 0.8327], ["O", 0.4649, 0.8087, 0.8445], ["O", 0.3443, 0.8597, 0.7239], ["Sc", 0.623, 0.4989, 0.8161], ["O", 0.1297, 0.0645, 0.9173], ["O", 0.657, 0.8423, 0.9573], ["O", 0.5337, 0.0141, 0.6733], ["O", 0.1732, 0.5153, 0.7205], ["O", 0.3272, 0.1631, 0.6713], ["O", 0.9968, 0.6835, 0.7266], ["O", 0.0133, 0.1865, 0.7245], ["O", 0.6948, 0.4651, 0.8973], ["Sc", 0.8206, 0.1943, 0.8667], ["Sc", 0.3296, 0.505, 0.6993], ["Sc", 0.5013, 0.8505, 0.7001], ["O", 0.9849, 0.4497, 0.9575], ["O", 0.7167, 0.8395, 0.8749], ["O", 0.8171, 0.1543, 0.9585], ["Sc", 0.3204, 0.1324, 0.8154], ["O", 0.1395, 0.3144, 0.9021], ["P", 0.9528, 0.7402, 0.8272], ["O", 0.2956, 0.9098, 0.9018], ["O", 0.492, 0.5107, 0.9598], ["O", 0.0888, 0.1425, 0.8587], ["O", 0.5668, 0.6218, 0.8406], ["O", 0.6742, 0.8415, 0.6748], ["Sc", 0.1712, 0.6933, 0.705], ["Sc", 0.6746, 0.677, 0.6995], ["O", 0.1766, 0.1674, 0.795], ["O", 0.3058, 0.6961, 0.7824], ["Sc", 0.4554, 0.9342, 0.8766], ["Sc", 0.4625, 0.6405, 0.768], ["O", 0.0024, 0.5163, 0.6745], ["Sc", 0.3884, 0.5944, 0.8633], ["O", 0.0197, 0.9848, 0.9644], ["Sc", 0.845, 0.5271, 0.6991], ["O", 0.5128, 0.5698, 0.9012], ["O", 0.905, 0.3743, 0.899], ["O", 0.5081, 0.3137, 0.8354], ["O", 0.9413, 0.7322, 0.7928], ["P", 0.2047, 0.549, 0.7968], ["O", 0.0059, 0.0072, 0.6723], ["Sc", 0.0603, 0.5472, 0.8704], ["O", 0.4833, 0.8265, 0.9117], ["Sc", 0.1654, 0.999, 0.6906], ["O", 0.9748, 0.8868, 0.8368], ["O", 0.6093, 0.8154, 0.7876], ["O", 0.6658, 0.371, 0.9562], ["Sc", 0.9182, 0.9705, 0.8825], ["O", 0.4997, 0.6739, 0.7233], ["O", 0.3566, 0.3434, 0.7274], ["Sc", 0.5855, 0.2688, 0.8727], ["O", 0.6678, 0.3334, 0.6729], ["O", 0.2871, 0.387, 0.8557], ["O", 0.122, 0.244, 0.9584], ["O", 0.1982, 0.8544, 0.9571], ["O", 0.0534, 0.4956, 0.7882], ["Sc", 0.8724, 0.3964, 0.767], ["O", 0.4414, 0.0485, 0.8391], ["Sc", 0.0184, 0.8084, 0.9313], ["Sc", 0.9727, 0.8382, 0.752], ["O", 0.7072, 0.4037, 0.7844], ["O", 0.5235, 0.0066, 0.7808], ["O", 0.6237, 0.106, 0.8919], ["O", 0.4474, 0.2235, 0.9078], ["O", 0.2871, 0.1543, 0.9617], ["Sc", 0.3746, 0.875, 0.809], ["O", 0.2569, 0.9461, 0.7918], ["O", 0.8102, 0.653, 0.6719], ["O", 0.0391, 0.6521, 0.9106], ["O", 0.6606, 0.4968, 0.7193], ["O", 0.3222, 0.6531, 0.9581], ["Sc", 0.4887, 0.3245, 0.6923], ["O", 0.1664, 0.8357, 0.6729], ["O", 0.9045, 0.988, 0.7746], ["O", 0.7871, 0.2068, 0.782], ["O", 0.2409, 0.6096, 0.8893], ["O", 0.4942, 0.5027, 0.6732], ["O", 0.2217, 0.5748, 0.831], ["P", 0.1406, 0.2965, 0.8681], ["Sc", 0.2487, 0.7285, 0.925], ["Sc", 0.5364, 0.409, 0.9276], ["O", 0.6831, 0.0108, 0.7237], ["Sc", 0.6708, 0.1769, 0.7003], ["O", 0.891, 0.794, 0.8998], ["Sc", 0.5459, 0.3744, 0.7542], ["Sc", 0.9869, 0.0611, 0.8136], ["Sc", 0.9764, 0.286, 0.9302], ["Sc", 0.3739, 0.0217, 0.7524], ["Sc", 0.8592, 0.0124, 0.7005]]}, "definitions": "The barrier for holes is the channel's valence edge less the insulator's, and that for electrons is the insulator's conduction edge less the channel's. By our own rule, the glass's valence edge passes over one filled level for every 20 anions, which in oxides usually puts it 0.2 to 0.7 eV under the highest, and with nitrogen can put it further. Its conduction edge passes over up to as many empty levels that are spread over fewer than ten atoms.", "run_times": ["r²SCAN and HSE06 on the channel's crystal (4 atoms): 11 s on 16 vCPUs (Intel Xeon).", "melt, quench and vibrations of the glass with PET-MAD, 6 runs (104 atoms): 1,807 to 1,919 s each on 4 vCPUs (AMD EPYC).", "r²SCAN relaxation of the glass in the DFT code, 6 runs (104 atoms): 83 to 301 s each on 16 vCPUs (AMD EPYC, Intel Xeon).", "levels of the glass in the DFT code, once with HSE06 and twice with dielectric-dependent PBE0, 6 runs (104 atoms): 237 to 452 s each on 16 vCPUs (AMD EPYC, Intel Xeon).", "melt and quench of the insulator on the channel with PET-MAD, 10 runs (286 atoms): 876 to 4,459 s each on 16 vCPUs (AMD EPYC, Intel Xeon).", "r²SCAN relaxation of the stack in the DFT code, 10 runs (376 atoms): 408 to 824 s each on 16 vCPUs (AMD EPYC, Intel Xeon)."]}